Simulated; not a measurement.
{"compound": "Ga2(C5H4N)2(Me)4", "formula": "C14H20Ga2N2", "g_per_mol": 355.8, "ligands_with_charges_guessed_from_their_bond_lengths": {"C5H4N": "[c-]1ccccn1, bound by 1 C and 1 N to 2 metal atoms", "Me": "[CH3-], bound by 1 C"}, "crystal": "The start is a measured structure (at 180 K, García et al., 2007, doi:10.1039/b613748b; COD 7101690). Some of its sites were disordered, and only one of each was kept. As it's used here, it's in C2/c and is made of molecules, with 4 C14H20Ga2N2 in a primitive cell.", "method": "Plane-wave PAW DFT in VASP 6.6.1, at 520 eV, without spin–orbit coupling. rev-vdW-DF2 relaxed the crystal, with its cell and in its starting symmetry unless a mode at Γ proved clearly unstable, and the free molecule. r²SCAN-D4, r²SCAN+rVV10 and, in all but the dearest crystals, PBE0-D4 are single points on those structures. The compound is taken to stay this crystal and to evaporate whole: melting, other crystal forms, the loss of a ligand and decomposition weren't calculated, so a value doesn't show that it can be sublimed. Each molecule is in a cube that keeps it over 9 Å from its images, with a dipole correction. The crystal's k-mesh is 2×2×1 for its energies, in a primitive cell of 10.8×10.8×14.4 Å, and repeats over at least 10.5 Å for its relaxation. PBE0's exact exchange is cut off at 7 Å in both phases. No other size of molecule was tried in the vapour. Every method shares rev-vdW-DF2's harmonic vibrations. The crystal has no thermal expansion or disorder, which overstates the entropy of sublimation and the pressure. The gas is ideal, with one conformer and any mirror image. Above its melting point the real pressure is the liquid's, which is lower. The vibrations come from finite differences, of 0.007 Å in the gas and 0.007 Å in the crystal, in a cell of 152 atoms at one k-point, with Phonopy and no dipole–dipole correction. Imaginary modes count as real, and none as under 8 cm⁻¹. By our own approximation, each group that can turn has a weak further spring, so that its entropy tends to a free rotor's and doesn't grow without limit.", "known_errors": ["In a check against measurements, rev-vdW-DF2 met our marks for enthalpies and temperatures, but missed our mark for changes between like compounds. They're mostly halides, carbonyls, cyclopentadienyls and β-diketonates, with no amide or alkoxide. Some vibrations, single points and gases' shapes were redone after its first scores.", "On 69 measured crystals the enthalpy's mean error was 13% in rev-vdW-DF2, 13% in r²SCAN-D4, 19% in r²SCAN+rVV10 and 11% in PBE0-D4, with biases of +8%, +3%, +17% and +3%. Part of that is the measurements', as two of one compound differ by 13% on average, in the 39 that have several. In rev-vdW-DF2 the change between 92 like pairs was off by 14 kJ/mol (81% of its mean size), with the right sign in 40 of the 53 changes of 10 kJ/mol or more.", "On 29, the kelvins at which a measured pressure is reached were off by 8%, 12%, 8% and 12%, in that order of methods, and the pressures by a mean 1.0, 1.6, 1.0 and 1.7 powers of ten. For the 16 metal-organics, hypothetical packings included, log10 of the calculated pressure over the measured one averaged +1.2, +1.9, +0.1 and +2.4, and 9 M(acac)3's entropies of sublimation were 12 to 20% too high, which r²SCAN+rVV10's high enthalpies offset.", "Hypothetical packings were off by 24% in 25 enthalpies and 15% in 6 temperatures, in rev-vdW-DF2. The worst temperature, ZrBr4's, was off by -44%.", "A second DFT program, our DFT code, repeated 44 early crystals' static energies on the same structures. It differed by a mean 1.5% in r²SCAN+rVV10, but was always lower in rev-vdW-DF2: by 4 to 7% for compounds with carbon, and by up to 18% for halides.", "In small crystals, 680 eV (six tested) or finer grids (five) moved the static energies by 0.6% at most. Another 3 Å on the least vacuum and the mesh's least repeat (eleven) moved them by up to 0.3%, or 2% in SbI3. A larger cell for the vibrations moved six crystals' entropies by up to 1.6%, and their lowest optical modes by up to 7%, but in 39 whose first cell had forces of over 0.04 eV/Å it moved the entropy by up to 6%, and in 17 of those a low mode by 10 to 58%. ", "For a random 30 early molecules of over 35 atoms, a longer search of the gas's shapes, from another seed, gained at most 0.6 kJ/mol (0.3% of the static energy). "], "spin": {"net_unpaired_electrons": "0", "about": "No other spin of the crystal's own molecule was calculated. The monomer's spin was chosen separately."}, "sublimation": [{"change": "Ga2(C5H4N)2(Me)4, crystal → Ga2(C5H4N)2(Me)4, gas", "static_energy_kJ_per_mol": {"rev-vdW-DF2": 119.6, "r²SCAN-D4": 117.8, "r²SCAN+rVV10": 122.7, "PBE0-D4": 124.6, "range": "6.8 kJ/mol, 6% of their mean size"}, "enthalpy_at_298_K_kJ_per_mol": {"rev-vdW-DF2": 115.3, "r²SCAN-D4": 113.5, "r²SCAN+rVV10": 118.4, "PBE0-D4": 120.3, "range": "6.8 kJ/mol, 6% of their mean size"}, "entropy_at_298_K_and_1_bar_J_per_mol_K": 223, "zero_point_change_kJ_per_mol": -2.8}, {"change": "1/2 Ga2(C5H4N)2(Me)4, crystal → GaC7H10N (the monomer), gas", "static_energy_kJ_per_mol": {"rev-vdW-DF2": 164.1, "r²SCAN-D4": 172.4, "r²SCAN+rVV10": 176.8, "PBE0-D4": 173.7, "range": "12.7 kJ/mol, 7% of their mean size"}, "enthalpy_at_298_K_kJ_per_mol": {"rev-vdW-DF2": 156.0, "r²SCAN-D4": 164.3, "r²SCAN+rVV10": 168.6, "PBE0-D4": 165.5, "range": "12.6 kJ/mol, 8% of their mean size"}, "entropy_at_298_K_and_1_bar_J_per_mol_K": 228, "zero_point_change_kJ_per_mol": -7.6}], "vapour_pressure_over_the_crystal": {"°C": [25, 100, 150, 200], "log10_Pa": {"r²SCAN-D4": [-3.3, 0.7, 2.6, 4.0], "r²SCAN+rVV10": [-4.1, 0.0, 2.0, 3.5], "PBE0-D4": [-4.5, -0.2, 1.7, 3.3]}, "K_at_which_it_is_133_Pa_(1_Torr)": {"rev-vdW-DF2": 417, "r²SCAN-D4": 410, "r²SCAN+rVV10": 428, "PBE0-D4": 435, "range": "25 K, 6% of their mean size"}, "share_of_the_molecules_there": {"Ga2(C5H4N)2(Me)4": {"rev-vdW-DF2": 1.0, "r²SCAN-D4": 1.0, "r²SCAN+rVV10": 1.0, "PBE0-D4": 1.0}, "GaC7H10N (the monomer)": {"rev-vdW-DF2": 1.5e-05, "r²SCAN-D4": 6.5e-07, "r²SCAN+rVV10": 1.4e-06, "PBE0-D4": 7.1e-06}}}, "parts_of_the_first_static_energy_kJ_per_mol": {"parting_the_rigid_molecules_in_rev-vdW-DF2": 124.7, "their_relaxing_in_the_gas_in_rev-vdW-DF2": -5.1, "the_D4_term_of_r²SCAN-D4": 77.2, "the_D4_term_of_PBE0-D4": 130.8}, "in_rev-vdW-DF2": {"mean_bonds_Å": {"measured": {"Ga–C": 1.998, "Ga–N": 2.023}, "relaxed_crystal": {"Ga–C": 2.003, "Ga–N": 2.053}, "gas": {"Ga–C": 2.003, "Ga–N": 2.072}}, "crystal": {"density_g_per_cm3": 1.541, "short_contacts_between_molecules_Å": {"C···C": 3.24, "C···H": 2.74, "H···H": 2.21, "Ga···C": 4.16}, "lowest_optical_modes_at_Γ_cm-1": "10 24 26 30 30 33 33 40 40 41 43 44", "space_group": "C2/c", "hall_symbol": "-C 2yc", "cell_Å_and_degrees": [13.841, 16.709, 14.352, 90.0, 112.489, 90.0], "fractional_sites": "Ga 0.5431 0.6568 0.0802; Ga 0.5300 0.8432 0.9553; N 0.5807 0.6693 0.9556; N 0.5827 0.8341 0.1092; C 0.6458 0.8298 0.3174; C 0.6476 0.6778 0.7965; C 0.1391 0.1037 0.8377; C 0.6411 0.9026 0.2682; C 0.6208 0.7600 0.2602; C 0.6213 0.7465 0.8364; C 0.1067 0.1022 0.9180; C 0.6098 0.9022 0.1641; C 0.5877 0.7617 0.1547; C 0.5855 0.7426 0.9156; C 0.3896 0.6350 0.0279; C 0.1359 0.0687 0.1588; C 0.5980 0.9389 0.9244; C 0.3744 0.8471 0.9086; H 0.6691 0.8280 0.3992; H 0.6739 0.6817 0.7339; H 0.1580 0.0480 0.8087; H 0.6613 0.9589 0.3097; H 0.6259 0.7024 0.2979; H 0.6272 0.8051 0.8047; H 0.1012 0.0459 0.9547; H 0.6054 0.9575 0.1220; H 0.8703 0.0975 0.0816; H 0.8644 0.1025 0.9556; H 0.3431 0.6902 0.0157; H 0.2156 0.0743 0.1597; H 0.1055 0.0090 0.1292; H 0.1420 0.0716 0.2376; H 0.6837 0.9328 0.9529; H 0.5795 0.9951 0.9541; H 0.5686 0.9454 0.8416; H 0.3398 0.7884 0.9118; H 0.3398 0.8683 0.8299; H 0.3502 0.8895 0.9546"}, "gas": {"Ga2(C5H4N)2(Me)4": {"search": "The learned potential OrbMol-v2 relaxed 16 shaken starts, with any groups turned, and no other isomer tried. DFT relaxed the shape that it has in the crystal's start, and the potential's lowest. They ended within 0.3 kJ/mol.", "ligand_atoms_at_bonding_distance": "Ga has 3 C and 1 N (×2)", "dipole_D": 3.12, "symmetry_within_0.3_Å": {"symmetry_number": 2, "is_chiral": true}, "lowest_modes_cm-1": "26 54 54 66 72 76 104 120 122 124 132 138", "structure_Å": "Ga -0.963 -1.502 -0.420; Ga 1.413 1.142 -0.240; N 0.253 -1.208 1.231; N -0.563 1.455 -0.777; C -3.139 1.990 -1.652; C 1.922 -1.017 3.438; C 0.944 -2.011 3.385; C -2.217 3.029 -1.517; C -2.743 0.696 -1.331; C 2.032 -0.127 2.374; C 0.127 -2.067 2.265; C -0.941 2.717 -1.071; C -1.438 0.415 -0.891; C 1.193 -0.219 1.249; C 0.199 -2.511 -1.674; C -2.580 -2.418 0.302; C 2.004 2.878 0.542; C 2.261 0.545 -1.933; H -4.156 2.193 -1.999; H 2.584 -0.937 4.303; H 0.809 -2.729 4.194; H -2.477 4.062 -1.748; H -3.457 -0.127 -1.412; H 2.779 0.669 2.407; H -0.661 -2.817 2.172; H -0.181 3.489 -0.938; H 1.249 -2.195 -1.600; H -0.124 -2.369 -2.717; H 0.142 -3.586 -1.446; H -3.023 -1.877 1.154; H -2.361 -3.449 0.622; H -3.353 -2.492 -0.480; H 1.326 3.234 1.334; H 2.088 3.667 -0.222; H 3.006 2.769 0.989; H 3.161 -0.058 -1.736; H 2.565 1.423 -2.524; H 1.574 -0.061 -2.541"}, "GaC7H10N (the monomer)": {"search": "The learned potential OrbMol-v2 relaxed 32 shaken starts, with its groups turned and its ligands swung about the metal. DFT relaxed the shape that it has in the crystal's start, and the potential's lowest. They ended within 0.3 kJ/mol.", "net_unpaired_electrons": 0, "ligand_atoms_at_bonding_distance": "Ga has 3 C", "dipole_D": 1.95, "symmetry_within_0.3_Å": {"symmetry_number": 1}, "structure_Å": "Ga -0.978 -0.846 -0.275; N 1.059 1.065 -0.875; C 2.052 1.928 -0.624; C 2.535 2.201 0.659; C 1.954 1.542 1.740; C 0.920 0.641 1.489; C 0.487 0.417 0.171; C -1.485 -1.066 -2.157; C -1.837 -1.809 1.221; H 2.487 2.430 -1.495; H 3.348 2.916 0.800; H 2.302 1.726 2.759; H 0.443 0.107 2.316; H -0.869 -0.429 -2.804; H -2.546 -0.807 -2.299; H -1.366 -2.117 -2.464; H -1.090 -2.403 1.772; H -2.634 -2.484 0.880; H -2.271 -1.094 1.937"}}}, "run_times": ["r²SCAN single point on a molecule, to choose its spin, in VASP, 2 runs (19 to 38 atoms): 44 to 73 s each on 16 vCPUs (AMD EPYC, Intel Xeon).", "rev-vdW-DF2 relaxation of a crystal and its cell in VASP (152 atoms): 972 s on 16 vCPUs (AMD EPYC).", "rev-vdW-DF2 force constants of a crystal by finite differences in VASP, 3 runs (152 atoms): 4,347 to 4,551 s each on 16 vCPUs (AMD EPYC, Intel Xeon).", "phonons and free energies from the force constants, in Phonopy (152 atoms): 8 s on 4 vCPUs (AMD EPYC).", "single points on a crystal, up to r²SCAN+rVV10, in VASP (152 atoms): 1,357 s on 16 vCPUs (AMD EPYC).", "single points on a crystal, up to PBE0, in VASP (152 atoms): 3,777 s on 16 vCPUs (AMD EPYC).", "rev-vdW-DF2 single point on a molecule in its crystal's shape, in VASP (38 atoms): 171 s on 16 vCPUs (AMD EPYC).", "a search of a molecule's shapes, with the learned potential OrbMol-v2, 3 runs (19 to 38 atoms): 26 to 65 s each on 8 vCPUs (AMD EPYC).", "rev-vdW-DF2 relaxation of a molecule in VASP, 4 runs (19 to 38 atoms): 168 to 561 s each on 16 vCPUs (AMD EPYC, Intel Xeon).", "rev-vdW-DF2 force constants of a molecule by finite differences in VASP, 5 runs (19 to 38 atoms): 1,290 to 3,233 s each on 16 vCPUs (AMD EPYC, Intel Xeon).", "single points on a molecule, up to r²SCAN+rVV10, in VASP, 2 runs (19 to 38 atoms): 173 to 273 s each on 16 vCPUs (Intel Xeon).", "single points on a molecule, up to PBE0, in VASP, 2 runs (19 to 38 atoms): 88 to 411 s each on 16 vCPUs (AMD EPYC)."]}